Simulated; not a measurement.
{"formula": "Y2Ag3Zn", "space_group": "Pmm2", "property": "plasma frequency and Fermi velocity", "method": {"name": "r²SCAN", "program": "The DFT code and BoltzTraP2 26.3.1", "known_error": "In our tests on 28 metals, its plasma frequencies missed the measured ones by 13% in the median and were mostly too high, most of all in the magnets Fe and FeSn, at 1.7 and 2.6 times the measured."}, "notes": ["BoltzTraP2 interpolated the bands from 1764 irreducible k-points. The sums over the Fermi surface are at 300 K, without spin–orbit coupling. The plasma frequency is Drude's, unscreened. All electrons are taken to have one mean free path λ, which isn't calculated. Correlations that make electrons heavier are left out."], "structure": {"cell": {"a": 3.455, "b": 4.629, "c": 8.051}, "sites": [["Y", "1a", 0, 0, 0], ["Y", "1b", 0, 0.5, 0.5012], ["Ag", "1c", 0.5, 0, 0.3372], ["Ag", "1c", 0.5, 0, 0.6778], ["Ag", "1d", 0.5, 0.5, 0.1558], ["Zn", "1d", 0.5, 0.5, 0.8302]], "relaxed_in": "r²SCAN", "starting_structure": "a calculated one from the Alexandria database"}, "values": {"plasma_frequency_eV": 4.5, "rms_fermi_velocity_1e5_m_per_s": 5.05, "resistivity_times_mean_free_path_1e-16_ohm_m2": 13.4, "lowest_plasma_frequency_eV": 4.01, "highest_plasma_frequency_eV": 5.05, "resistivity_times_mean_free_path_along_best_axis_1e-16_ohm_m2": 11.6, "resistivity_times_mean_free_path_along_worst_axis_1e-16_ohm_m2": 16.0}, "ground_state": {"method": "r²SCAN", "program": "dft", "energy_above_hull_meV_per_atom": 47, "magnetic_order": "none"}, "notes_on_the_results": {"notes": ["The plasma frequency is 5.05 eV along c, 4.38 along b and 4.01 along a, with a root mean square of 4.50. On their own k-mesh, these sums have 0.65 states per eV and atom at the Fermi level.", "The resistivity times λ is 11.6 × 10⁻¹⁶ Ω m² along c, 13.3 along b and 16.0 along a, with a harmonic mean of 13.4."]}, "run_times": {"this_property": ["r²SCAN single point with band energies (6 atoms, 336 k-points, bands at 112 k-points): 20 s on 4 vCPUs (AMD EPYC).", "r²SCAN single point with band energies, 7 runs (6 atoms, 336 k-points): from 9 s (bands at 272 k-points) to 20 s (bands at 882 k-points) on 16 vCPUs (AMD EPYC), summing to 98 s.", "BoltzTraP2, band interpolation and Boltzmann transport, 4 runs (6 atoms, 7 bands): from 7 s (112 irreducible k-points) to 24 s (1,764 irreducible k-points) on 4 vCPUs (AMD EPYC), summing to 49 s.", "Together these used 31 vCPU-minutes."]}}